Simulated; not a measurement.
{"formula": "HfFeAs", "space_group": "Pnma", "property": "Bader charges", "method": {"name": "r²SCAN, with Bader's analysis of the density", "program": "our DFT code", "known_error": "In our tests on over 100 crystals, our DFT code's and VASP's mean charges of an element differed by 0.01 e in the median, and by about 0.3 e at most, in perchlorates, where our DFT code's match a calculation with all the electrons."}, "notes": ["A Bader charge is not an oxidation state: in a salt it's usually smaller, and in an alloy it also counts how the atoms share the space.", "Our own script averages the atoms' charges, and gives any maximum of the density on a bond between two like atoms of a non-metal or metalloid to those atoms.", "Electrons between the atoms, as in an electride, count as an atom's unless the density has a maximum there.", "The values leave out spin–orbit coupling.", "The remaining notes are on the crystal's structure and ground state.", "r²SCAN puts the magnetic metals Cr, Fe and Co too low in energy beside many of their compounds, so one that has been made can seem unstable, most of all where that element is among its competing phases.", "r²SCAN can give a metal moments that are too large, or that the real one lacks, and can choose the wrong order."], "structure": {"cell": {"a": 6.539, "b": 3.659, "c": 7.776}, "sites": [["Hf", "4c", 0.0383, 0.25, 0.17], ["Fe", "4c", 0.1308, 0.25, 0.5622], ["As", "4c", 0.2618, 0.25, 0.8695]], "relaxed_in": "r²SCAN", "starting_structure": "a calculated one from the Materials Project"}, "values": {"mean_charges_e": {"Hf": 1.45, "Fe": 0.05, "As": -1.5}, "mean_basin_volumes_Å3": {"Hf": 14.1, "Fe": 12.9, "As": 19.6}}, "ground_state": {"method": "r²SCAN", "program": "our DFT code", "energy_above_hull_meV_per_atom": 103, "magnetic_order": "antiferromagnetic"}, "notes_on_the_results": {"notes": ["The remaining notes are on the crystal's structure and ground state.", "Another structure of this formula, one built by analogy with a form of HfRuAs, in space group P-62m, lies 21 meV per atom below the crystal."]}, "run_times": {"this_property": ["Our DFT code, r²SCAN single point with Bader charges (12 atoms, 480 k-points, spin-polarised): 70 s on 16 vCPUs (AMD EPYC)."]}}